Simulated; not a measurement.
{"material": "amorphous Zr₆₀Ta₄₀", "family": "amorphous metals", "design": {"base": "Zr", "second": "Ta", "second_percent": 40, "third": null, "third_percent": 0, "fourth": null, "fourth_percent": 0}, "nominal_atomic_percent": {"Ta": 40.0, "Zr": 60.0}, "method": "One cell of this glass, which learned potentials quenched from the melt and DFT then relaxed. One cell's values scatter about the glass's. So fast a quench leaves more disorder than a real glass has, and the composition may really crystallise or unmix. VASP then calculated the cells in r²SCAN at one k-point, without spin. A cell counts as relaxed if no force is over 0.15 eV/Å. For the moduli, our DFT code relaxed the atoms of this cell further, to a tolerance of 0.01 eV/Å, in r²SCAN at one k-point, at VASP's volume and with spin treated as in VASP. No atom moved by more than 0.15 Å. Our DFT code then relaxed the atoms again under each of six strains, at ±1%. A cell gives no moduli if an atom then moves by over 0.15 Å. One k-point is coarse for a metal, so a finer mesh could move the moduli either way. The moduli are Voigt's averages, an upper bound. Neighbours are counted within the mean of their solid-angle shells, and their means are over the atoms. The mean bond length averages each kind of bond's median. The formation energy is from the elements' crystals and molecules, whose runs had their own cutoff and k-meshes, with no correction.", "check_against_measurements": {"summary": "Against measurements on amorphous metals, this method's mean error, and its root-mean-square error in a change, were: density 3% high and 9% (31 cases); Young's modulus 9% low and 17% (58 cases, and 2 with no value). Over amorphous materials of all sorts, they were 1% high and 2% for 50 bond lengths, and 1% high and 13% for 53 coordination numbers. No formation energy or thermal conductivity was compared. Magnetisations were compared almost only for alloys rich in Fe, Co and Ni. The spins start parallel, so a dilute alloy can keep a moment here and really be no ferromagnet, as Co₄₅Y₅₅ did, with 0.12 T. Moduli for which DFT relaxed the atoms under strain, as here, weren't compared with measurements. In those that were, a learned potential proposed how the atoms shift, which relaxes them less fully, and so gives stiffer values. So this record's method is probably further below measured moduli, on average, than that comparison shows.", "properties": {"density": {"bar": "missed, with an error in a change of 9%, against a bar of 5.5% and 80% for predicting no change", "least_change_taken_as_resolved": "10%"}, "Young's modulus": {"bar": "unchecked", "least_change_taken_as_resolved": "22%"}}}, "atoms_in_the_cell": {"Ta": 40, "Zr": 60}, "density_g_per_cm3": 9.905, "youngs_modulus_gpa": 66.018, "mean_coordination": 12.54, "mean_bond_length_angstrom": 3.131, "formation_energy_ev_per_atom": 0.176, "bulk_modulus_gpa": 114.479, "shear_modulus_gpa": 23.513, "failures": [], "structure_from_the_learned_potential": {"cubic_cell_side_angstrom": 12.899, "positions_angstrom": {"Ta": [[5.989, 3.224, 7.305], [8.317, 2.656, 1.477], [2.14, 7.99, 12.03], [0.986, 6.81, 1.534], [2.351, 10.086, 4.894], [2.183, 12.333, 9.31], [0.299, 7.831, 9.126], [12.658, 6.416, 11.72], [2.763, 9.431, 9.702], [8.84, 1.119, 3.963], [0.265, 8.222, 5.957], [5.564, 5.572, 8.676], [8.761, 1.574, 11.593], [1.04, 10.275, 7.593], [4.502, 0.373, 11.114], [11.175, 1.147, 5.847], [4.118, 4.574, 3.236], [10.95, 5.673, 9.506], [11.436, 2.861, 8.539], [10.675, 7.183, 7.09], [5.13, 11.192, 9.603], [4.428, 12.132, 4.885], [2.338, 9.476, 1.48], [10.943, 7.372, 1.978], [6.984, 10.123, 1.008], [2.09, 5.075, 5.316], [7.524, 8.955, 11.288], [3.701, 10.691, 7.308], [12.456, 11.231, 5.271], [1.176, 1.995, 8.22], [10.703, 8.911, 4.826], [6.311, 1.72, 12.759], [4.754, 5.475, 5.868], [9.326, 6.448, 4.521], [2.455, 1.991, 10.749], [9.901, 6.714, 12.24], [8.674, 2.221, 6.655], [6.328, 11.274, 6.995], [6.481, 0.932, 5.726], [0.271, 3.067, 5.7]], "Zr": [[4.208, 0.879, 7.907], [10.526, 8.649, 10.348], [10.33, 11.481, 3.218], [10.857, 1.498, 1.029], [5.837, 1.477, 2.88], [4.939, 12.089, 1.127], [8.266, 6.965, 9.395], [4.676, 9.531, 12.174], [12.668, 0.923, 3.44], [2.821, 7.6, 7.157], [2.806, 6.278, 9.901], [12.513, 9.032, 12.894], [1.372, 3.789, 2.832], [6.918, 0.827, 9.017], [3.616, 2.403, 5.078], [8.441, 3.709, 9.125], [8.33, 12.72, 1.241], [10.672, 3.355, 3.716], [10.388, 4.453, 6.488], [12.049, 4.616, 1.069], [3.145, 3.977, 7.932], [0.277, 5.368, 7.574], [4.035, 6.98, 1.218], [12.298, 6.009, 4.238], [7.546, 5.822, 6.654], [6.274, 6.578, 3.628], [5.641, 8.534, 8.662], [12.282, 12.632, 8.083], [12.484, 0.942, 10.837], [7.203, 7.328, 0.657], [0.856, 1.825, 0.391], [8.258, 8.798, 3.241], [7.099, 11.501, 3.94], [5.855, 4.369, 1.104], [7.807, 4.509, 11.898], [8.28, 10.577, 9.024], [9.003, 5.303, 1.872], [9.173, 11.965, 6.217], [1.727, 0.05, 6.014], [5.231, 8.831, 5.527], [7.187, 11.883, 11.582], [12.522, 11.883, 0.949], [7.179, 3.756, 4.353], [8.225, 8.862, 6.408], [11.064, 9.917, 7.676], [2.769, 7.407, 3.917], [0.029, 10.592, 10.383], [0.017, 9.343, 3.048], [9.673, 9.596, 0.548], [2.319, 12.38, 2.812], [10.274, 11.776, 11.55], [4.827, 9.617, 2.838], [5.136, 3.305, 10.479], [5.418, 6.602, 11.302], [3.611, 2.031, 0.956], [9.758, 0.598, 9.041], [2.259, 11.705, 12.23], [10.696, 3.59, 11.535], [0.56, 4.009, 10.371], [2.445, 4.695, 12.748]]}}, "structure_relaxed_by_dft": {"cubic_cell_side_angstrom": 12.868, "positions_angstrom": {"Ta": [[5.954, 3.228, 7.229], [8.179, 2.616, 1.414], [2.149, 7.768, 12.066], [1.128, 6.618, 1.729], [2.324, 10.13, 4.868], [2.104, 12.33, 9.313], [0.368, 7.886, 9.134], [12.607, 6.426, 11.637], [2.746, 9.379, 9.776], [8.803, 1.096, 3.923], [0.331, 8.218, 5.873], [5.53, 5.656, 8.452], [8.718, 1.568, 11.477], [1.068, 10.271, 7.599], [4.459, 0.405, 11.08], [11.147, 1.151, 5.827], [3.869, 4.65, 2.958], [10.868, 5.614, 9.564], [11.434, 2.921, 8.694], [10.807, 7.194, 7.128], [5.132, 11.238, 9.6], [4.359, 12.201, 4.863], [2.354, 9.526, 1.412], [10.887, 7.248, 1.932], [6.983, 10.117, 1.098], [2.021, 5.057, 5.222], [7.519, 8.845, 11.256], [3.684, 10.682, 7.314], [12.416, 11.227, 5.217], [1.156, 2.058, 8.184], [10.703, 8.874, 4.819], [6.246, 1.823, 12.589], [4.671, 5.421, 5.63], [9.407, 6.407, 4.465], [2.48, 1.966, 10.706], [9.823, 6.696, 12.118], [8.674, 2.272, 6.493], [6.302, 11.238, 7.011], [6.41, 0.916, 5.779], [0.256, 3.063, 5.687]], "Zr": [[4.16, 0.91, 7.894], [10.508, 8.579, 10.254], [10.226, 11.415, 3.196], [10.784, 1.455, 1.022], [5.775, 1.422, 2.882], [4.86, 12.02, 1.052], [8.247, 6.932, 9.229], [4.691, 9.512, 12.152], [12.569, 0.829, 3.411], [2.827, 7.583, 7.198], [2.883, 6.201, 9.888], [12.472, 8.904, 0.032], [1.301, 3.567, 2.861], [6.924, 0.849, 8.988], [3.597, 2.428, 5.015], [8.368, 3.74, 9.048], [8.288, 12.703, 1.212], [10.666, 3.289, 3.714], [10.384, 4.47, 6.536], [12.152, 4.614, 1.058], [3.126, 3.985, 7.836], [0.307, 5.354, 7.637], [4.128, 7.1, 1.204], [12.244, 5.932, 4.27], [7.503, 5.805, 6.438], [6.206, 6.666, 3.598], [5.567, 8.585, 8.742], [12.259, 12.678, 8.085], [12.469, 0.939, 10.914], [7.279, 7.319, 0.767], [0.874, 1.722, 0.432], [8.22, 8.787, 3.391], [7.062, 11.491, 3.981], [5.861, 4.349, 1.216], [7.775, 4.565, 11.82], [8.276, 10.659, 9.076], [9.078, 5.155, 1.767], [9.129, 11.914, 6.216], [1.718, 0.068, 6.046], [5.295, 8.652, 5.676], [7.137, 11.834, 11.6], [12.492, 11.821, 0.971], [7.162, 3.732, 4.244], [8.294, 8.834, 6.556], [11.102, 9.956, 7.669], [2.837, 7.49, 3.941], [12.837, 10.606, 10.414], [12.853, 9.283, 3.003], [9.636, 9.485, 0.59], [2.287, 12.307, 2.793], [10.244, 11.76, 11.527], [4.768, 9.701, 2.926], [5.099, 3.36, 10.289], [5.465, 6.651, 11.236], [3.569, 1.896, 0.96], [9.747, 0.685, 8.909], [2.227, 11.711, 12.233], [10.666, 3.574, 11.639], [0.652, 4.007, 10.43], [2.66, 4.656, 12.82]]}}, "run_times": ["tight r²SCAN relaxation in our DFT code, 6 runs (100 atoms): 70 to 132 s each on 16 vCPUs (AMD EPYC, Intel Xeon).", "r²SCAN relaxations in our DFT code at a strain of each sign, 33 runs (100 atoms): 83 to 384 s each on 16 vCPUs (AMD EPYC, Intel Xeon)."]}